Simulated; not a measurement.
{"formula": "MnI2", "space_group": "P-3m1", "property": "a magnetic insulator's quasiparticle gap, and each spin's band edges", "method": {"name": "spin-polarised G₀W₀, starting from the crystal as relaxed in r²SCAN+U+rVV10 (U = 1.7 eV on Mn)", "program": "VASP 6.6.1; our DFT code", "settings": {"start": "r²SCAN+U"}, "as_run": ["The shifts are those of like states in self-consistent r²SCAN+U, at the edges' k-points and others near them in energy. That run has a U of 4 eV, starts from the collinear filling of the d orbitals, and tries no other."], "by_quantity": ["band gap, least direct gap: G₀W₀ from r²SCAN+U", "band gap: G₀W₀ from r²SCAN+U with spin–orbit coupling"], "spin_orbit_shift_from": {"band gap": "r²SCAN+U"}, "in_general": "One step of many-body perturbation theory corrects each spin's band edges, in the ground state's magnetic order. Multiplets and phonons are left out, as is spin–orbit coupling unless named. Against 15 magnets' measured, mostly optical gaps, G₀W₀ from r²SCAN missed by 0.35 eV on average. From HSE06 it was near for Mn²⁺, and otherwise 0.8–1.8 eV too wide. In one more, nearly gapless in r²SCAN, both were far too narrow. VASP calculates every self-energy. Our own scripts extrapolate its results in mesh and basis, carry the basis's effect from state to state by a fit, interpolate between k-points, and add spin–orbit shifts from r²SCAN+U, or else PBEsol+U.", "caveats": ["In tests on several magnets, a second GW code with other pseudopotentials gave gaps up to 0.6 eV wider or narrower, which the stated numerical error doesn't cover."]}, "caution": "Some of these results are doubtful; see the notes after them.", "structure": {"cell": {"a": 4.144, "c": 6.843}, "sites": [["Mn", "1a", 0, 0, 0], ["I", "2d", "1/3", "2/3", 0.2438]], "relaxed_in": "r²SCAN+U+rVV10 (U = 1.7 eV on Mn)", "starting_structure": "a calculated one from the Materials Project"}, "values": {"band_gap_by_G₀W₀_from_r²SCAN+U_in_eV": 4.32, "least_direct_gap_within_one_spin_by_G₀W₀_from_r²SCAN+U_in_eV": 4.58, "splitting_of_the_conduction_edge_between_the_spins_by_G₀W₀_from_r²SCAN+U_in_eV": 0, "splitting_of_the_valence_edge_between_the_spins_by_G₀W₀_from_r²SCAN+U_in_eV": 0, "edges_in_opposite_spins_by_G₀W₀_from_r²SCAN+U": false, "band_gap_of_the_r²SCAN+U_run_from_which_G₀W₀_starts_in_eV": 2.71, "margin_from_the_conduction_edge_up_to_the_lowest_empty_d_level_by_G₀W₀_from_r²SCAN+U_in_eV": 0, "band_gap_by_G₀W₀_from_r²SCAN+U_with_spin–orbit_coupling_in_eV": 4.0, "splitting_of_the_conduction_edge_between_the_spins_by_G₀W₀_from_r²SCAN+U_with_spin–orbit_coupling_in_eV": 0, "margin_from_the_conduction_edge_up_to_the_lowest_empty_d_level_by_G₀W₀_from_r²SCAN+U_with_spin–orbit_coupling_in_eV": 0}, "notes_on_the_results": {"notes": ["G₀W₀ from r²SCAN+U, by VASP, on its structure and magnetic order from r²SCAN+U+rVV10, with the screening's full dependence on frequency and without spin–orbit coupling or phonons. The start has a U of 1.7 eV on Mn, on which the result depends. G₀W₀'s self-energy takes that term's place.", "Band gap by G₀W₀: 4.32 eV, indirect. The least direct gap is 4.58 eV. That is in the zone of the magnetic cell, which is twice as large as the crystal's primitive cell and folds its bands.", "By their charge within the atoms' spheres, the states at the top are 39% I p and 18% Mn d, and those at the bottom 53% Mn d. In these runs r²SCAN+U's own gap is 2.71 eV. The electrons' permittivity ε∞, in the RPA on r²SCAN+U's orbitals, is 4.5 on the finest mesh, and 5.2 on the one before. The quasiparticles' weights Z are 0.78 at the top and 0.76 at the bottom.", "Convergence: meshes of 8 and 18 k-points, with the screening and the empty bands cut off at 100 eV, put the two edge states 4.49 eV apart. Extrapolating the mesh changes that by +0.03 eV, and extrapolating the basis by −0.20 eV. These steps are numerical, and only their sum is G₀W₀'s gap. The basis's effect was found on a coarse mesh, in the chemical cell with parallel spins, with cutoffs of up to 400 eV, and carried to these states by a fit on their orbitals. The gap's numerical error is about ±0.17 eV, mostly from the basis.", "With spin–orbit coupling and the spins along c, the gap is 4.00 eV. The shifts are those of like states in self-consistent r²SCAN+U, at the edges' k-points and others near them in energy. That run has a U of 4 eV, starts from the collinear filling of the d orbitals, and tries no other."], "on_the_method": {"caveats": ["Its least direct gap is in the zone of its magnetic cell, which is larger than the crystal's primitive cell and folds its bands, so an indirect gap can appear direct.", "The gap's numerical error is about ±0.17 eV, mostly from the basis."], "uncertainty_of_the_calculation": {"band gap": "0.17 eV"}}}, "run_times": {"this_calculation": ["Our DFT code, r²SCAN+U+rVV10 single point with band energies (6 atoms, 225 k-points, bands at 4 k-points, spin-polarised): 7 s on 4 vCPUs (AMD EPYC)."]}}